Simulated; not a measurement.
{"formula": "LiBiNiF6", "space_group": "P4_2nm", "property": "refractive index and optical absorption", "method": {"name": "r²SCAN+U by independent particles, moved to HSE06's gap, without excitons, local fields, phonons or spin–orbit coupling", "program": "dft", "known_error": "We have no test on magnets, and in our tests on 54 other crystals with direct gaps over 1.2 eV, it missed the refractive index measured below the gap by 3% on average."}, "notes": ["In a magnet one shift for all transitions is crude, and those within an ion's own shell, which colour many such crystals, are missing. If p, d or f levels of Bi form a band edge, spin–orbit coupling mixes them, which can brighten a weak or forbidden transition, though not one that parity forbids.", "Spin–orbit coupling, which is left out, narrows the band gap by an estimated 0.54 eV, and may move the onsets by as much.", "The onsets share the error of HSE06's gap. In our tests on 44 magnetic insulators of 3d metals, HSE06 missed the measured gap, mostly an edge of absorption, by 0.7 eV on average, and was usually too wide.", "The remaining notes are on the crystal's structure and ground state.", "In our tests on five chlorides and bromides, the gap in r²SCAN with a U was up to 1.5 eV too narrow. We have tested no fluoride, whose gap may be several eV too narrow.", "With spin–orbit coupling a gap in r²SCAN+U is usually too narrow, so it needn't be nearer the real one than the gap without.", "r²SCAN+U can choose the wrong magnetic order, or give one to a crystal that really has none."], "caution": "Some of these results are doubtful; see the notes after them.", "values": {"refractive_index_at_long_wavelengths": 1.63, "electronic_permittivity": 2.65, "refractive_index_at_589_nm": 1.65, "refractive_index_at_589_nm_by_polarisation": {"across c": 1.64, "along c": 1.67}, "birefringence_at_long_wavelengths": 0.038, "birefringence_at_589_nm": 0.038, "abbe_number": 43, "onset_of_direct_absorption_at_1_per_μm_eV": 5.84, "onset_above_band_gap_eV": 0.06, "onset_of_direct_absorption_at_10_per_μm_eV": 6.01, "direct_absorption_at_589_nm_per_μm": 0, "efficiency_of_an_ideal_solar_cell_0.5_μm_thick_by_direct_absorption_percent": 0.0}, "structure": {"cell": {"a": 4.931, "c": 9.722}, "sites": [["Li", "2a", 0, 0, 0], ["Bi", "2a", 0, 0, 0.3349], ["Ni", "2a", 0, 0, 0.6697], ["F", "4c", 0.1773, 0.1773, 0.8332], ["F", "4c", 0.2025, 0.2025, 0.5199], ["F", "4c", 0.2117, 0.2117, 0.1589]], "relaxed_in": "r²SCAN+U (U = 2.4 eV on Ni)", "starting_structure": "a calculated one from the Alexandria database"}, "ground_state": {"method": "r²SCAN+U", "program": "dft", "energy_above_hull_meV_per_atom": 69, "magnetic_order": "antiferromagnetic", "kind_of_order_is_decided_in_this_method": false}, "notes_on_the_results": {"notes": ["Every transition is moved up by 1.07 eV, which makes the least direct gap 5.83 eV, as in HSE06. The band gap in HSE06 is 5.78 eV, and without phonons nothing is absorbed between the two.", "The transition across r²SCAN+U's least direct gap is weak: its Kane energy 2|p|²/m is 0.03 eV, as a mean over polarisations (0.02 across c and 0.04 along c). The first transition at that point whose mean Kane energy is 1 eV or more lies 1.26 eV higher.", "The polarisations' onsets lie close together: their spread, from where one reaches 1 per μm to where all do, is 0.03 eV.", "Up to 13 eV, the mean ε₂, smoothed by 0.1 eV, has peaks of 2.0 at 6.8 eV, 2.8 at 8.0 eV and 3.2 at 9.0 eV.", "The order of its spins splits polarisations that the given structure makes alike, so the spread of the onsets is unsure, and the birefringence may owe something to that order.", "The remaining notes are on the crystal's structure and ground state.", "The magnetic order is undecided, since the lowest states are too close to rank with confidence.", "The ground state's band edges weren't searched for again with spin–orbit coupling, so its gap with that may be too wide."]}, "run_times": {"this_property": ["HSE06 single point with band energies (36 atoms, 12 k-points, bands at 7 k-points, spin-polarised): 3.5 min on 16 vCPUs (Intel Xeon).", "r²SCAN+U single point with independent-particle optics (36 atoms, 96 k-points, 280 bands, k·p interpolation between the k-points, spin-polarised): 8.0 min on 16 vCPUs (Intel Xeon).", "r²SCAN+U single point with independent-particle optics (36 atoms, 96 k-points, 1 k-point for the optics, 86 empty bands, spin-polarised): 2.6 min on 16 vCPUs (Intel Xeon).", "Together these used 3.8 vCPU-hours."]}}